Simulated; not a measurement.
{"series": "CH3CHCHC*, on the clean faces of conductors", "what_changes": "the face", "about": "These values are gathered from the members' own records, and the series may have further members that aren't given here. A pair of members is compared in the methods that have both. The methods disagree on it if two put it in opposite orders, each by more than any stated margin, and it's otherwise too close to tell if one is within that margin. Signs are counted likewise. A percentage is null where the mean size is within the margin. Agreement between methods doesn't show that they're right.", "quantities": [{"quantity": "the energy of 4 CH4(g) → CH3CHCHC* + 5.5 H2(g), in eV", "methods_and_checks": ["Plane-wave PAW DFT. rev-vdW-DF2 made the structures and vibrations, from starts that learned potentials proposed, and r²SCAN+rVV10, optB88-vdW and RPBE are single points on those structures. optB88-vdW is close kin to rev-vdW-DF2, so their agreement shows little, and RPBE has no dispersion, so it binds large fragments too weakly. A star marks what is adsorbed. Each fragment is alone in its cell on a clean face, where a film that grows is crowded and rough. Energies are electronic, with no zero-point energy unless they say so. Against 9 binding energies of H, O and small molecules on Ru, Rh and Ir, derived from measurements, the mean absolute error was 0.33 eV (29% of the mean size) in rev-vdW-DF2, 0.49 (43%) in r²SCAN+rVV10, 0.33 (29%) in optB88-vdW and 0.29 (25%) in RPBE. In rev-vdW-DF2, all of them were too strong. RPBE's error is mostly that of NH₃ and two alkanes, which it binds too weakly or not at all. In rev-vdW-DF2, 7 differences between them of over 0.2 eV (0.61 on average) were 25% off, and 100% had the right sign. So rev-vdW-DF2 missed our pass mark (0.2 eV and 25%, with differences under 50% off and 85% right in sign). Trends between faces are barely tested. No measured case had a halogen, a precursor or a large ligand, or was on Mo or a compound."], "members": [{"member": "Al₃Sc(111)", "rev-vdW-DF2": 3.87, "r²SCAN+rVV10": 4.42, "optB88-vdW": 3.76, "RPBE": 5.06}, {"member": "Al₃Ti(110)", "rev-vdW-DF2": 3.85, "r²SCAN+rVV10": 4.41, "optB88-vdW": 3.75, "RPBE": 5.11}, {"member": "C49-TiSi₂(021)", "rev-vdW-DF2": 3.38, "r²SCAN+rVV10": 3.85, "optB88-vdW": 3.37, "RPBE": 4.77}, {"member": "C54-TiSi₂(111)", "rev-vdW-DF2": 3.83, "r²SCAN+rVV10": 4.38, "optB88-vdW": 3.81, "RPBE": 5.22}, {"member": "C54-TiSi₂(131)", "rev-vdW-DF2": 2.88, "r²SCAN+rVV10": 3.37, "optB88-vdW": 2.88, "RPBE": 4.39}, {"member": "Co(0001)", "rev-vdW-DF2": 3.51, "r²SCAN+rVV10": 4.13, "optB88-vdW": 3.59, "RPBE": 5.13}, {"member": "CoSi(100)", "rev-vdW-DF2": 3.69, "r²SCAN+rVV10": 4.08, "optB88-vdW": 3.7, "RPBE": 5.06}, {"member": "CoSi₂(110)", "rev-vdW-DF2": 3.85, "r²SCAN+rVV10": 4.1, "optB88-vdW": 3.87, "RPBE": 5.05}, {"member": "CoSi₂(111)", "rev-vdW-DF2": 4.15, "r²SCAN+rVV10": 4.53, "optB88-vdW": 4.12, "RPBE": 5.34}, {"member": "CsCl-type RuSi(110)", "rev-vdW-DF2": 3.68, "r²SCAN+rVV10": 4.11, "optB88-vdW": 3.73, "RPBE": 5.15}, {"member": "HfSi(210)", "rev-vdW-DF2": 3.33, "r²SCAN+rVV10": 3.8, "optB88-vdW": 3.28, "RPBE": 4.59}, {"member": "Ir(100)", "rev-vdW-DF2": 2.54, "r²SCAN+rVV10": 2.73, "optB88-vdW": 2.62, "RPBE": 3.97}, {"member": "Ir(111)", "rev-vdW-DF2": 2.77, "r²SCAN+rVV10": 3.0, "optB88-vdW": 2.87, "RPBE": 4.26}, {"member": "Ir(211)", "rev-vdW-DF2": 2.42, "r²SCAN+rVV10": 2.64, "optB88-vdW": 2.56, "RPBE": 3.88}, {"member": "IrAl(110)", "rev-vdW-DF2": 3.93, "r²SCAN+rVV10": 4.28, "optB88-vdW": 3.99, "RPBE": 5.32}, {"member": "Mo(110)", "rev-vdW-DF2": 2.42, "r²SCAN+rVV10": 2.72, "optB88-vdW": 2.5, "RPBE": 3.9}, {"member": "Mo₃Si(110)", "rev-vdW-DF2": 3.46, "r²SCAN+rVV10": 3.97, "optB88-vdW": 3.47, "RPBE": 4.75}, {"member": "NbSi₂(10-12)", "rev-vdW-DF2": 3.06, "r²SCAN+rVV10": 3.44, "optB88-vdW": 3.04, "RPBE": 4.38}, {"member": "Ni(111)", "rev-vdW-DF2": 3.57, "r²SCAN+rVV10": 4.15, "optB88-vdW": 3.59, "RPBE": 5.05}, {"member": "NiAl(110)", "rev-vdW-DF2": 4.32, "r²SCAN+rVV10": 4.65, "optB88-vdW": 4.34, "RPBE": 5.59}, {"member": "NiSi(010)", "rev-vdW-DF2": 2.97, "r²SCAN+rVV10": 3.21, "optB88-vdW": 2.96, "RPBE": 4.29}, {"member": "NiSi(111)", "rev-vdW-DF2": 3.59, "r²SCAN+rVV10": 3.9, "optB88-vdW": 3.61, "RPBE": 4.88}, {"member": "Ni₂Al₃(10-11)", "rev-vdW-DF2": 3.24, "r²SCAN+rVV10": 3.61, "optB88-vdW": 3.13, "RPBE": 4.17}, {"member": "Pt(111)", "rev-vdW-DF2": 3.01, "r²SCAN+rVV10": 3.14, "optB88-vdW": 3.1, "RPBE": 4.53}, {"member": "Rh(100)", "rev-vdW-DF2": 2.71, "r²SCAN+rVV10": 2.92, "optB88-vdW": 2.78, "RPBE": 4.11}, {"member": "Rh(111)", "rev-vdW-DF2": 3.03, "r²SCAN+rVV10": 3.29, "optB88-vdW": 3.08, "RPBE": 4.51}, {"member": "Rh(211)", "rev-vdW-DF2": 2.54, "r²SCAN+rVV10": 2.76, "optB88-vdW": 2.64, "RPBE": 4.0}, {"member": "RhAl(110)", "rev-vdW-DF2": 4.22, "r²SCAN+rVV10": 4.66, "optB88-vdW": 4.23, "RPBE": 5.56}, {"member": "Ru(0001)", "rev-vdW-DF2": 2.67, "r²SCAN+rVV10": 2.9, "optB88-vdW": 2.77, "RPBE": 4.19}, {"member": "Ru(10-11)", "rev-vdW-DF2": 2.27, "r²SCAN+rVV10": 2.54, "optB88-vdW": 2.37, "RPBE": 3.67}, {"member": "Ru(10-15)", "rev-vdW-DF2": 2.21, "r²SCAN+rVV10": 2.48, "optB88-vdW": 2.31, "RPBE": 3.67}, {"member": "RuAl(100)", "rev-vdW-DF2": 4.22, "r²SCAN+rVV10": 4.84, "optB88-vdW": 4.14, "RPBE": 5.34}, {"member": "RuAl(110)", "rev-vdW-DF2": 3.11, "r²SCAN+rVV10": 3.42, "optB88-vdW": 3.18, "RPBE": 4.4}, {"member": "ScSi(010)", "rev-vdW-DF2": 3.77, "r²SCAN+rVV10": 4.25, "optB88-vdW": 3.66, "RPBE": 4.93}, {"member": "TiN(100)", "rev-vdW-DF2": 4.96, "r²SCAN+rVV10": 5.32, "optB88-vdW": 4.88, "RPBE": 6.33}, {"member": "TiSi(210)", "rev-vdW-DF2": 3.45, "r²SCAN+rVV10": 3.95, "optB88-vdW": 3.41, "RPBE": 4.74}, {"member": "W(110)", "rev-vdW-DF2": 2.22, "r²SCAN+rVV10": 2.38, "optB88-vdW": 2.35, "RPBE": 3.68}, {"member": "ZrSi₂(021)", "rev-vdW-DF2": 3.35, "r²SCAN+rVV10": 3.85, "optB88-vdW": 3.33, "RPBE": 4.72}, {"member": "hexagonal MoSi₂(10-11)", "rev-vdW-DF2": 3.61, "r²SCAN+rVV10": 3.94, "optB88-vdW": 3.66, "RPBE": 4.93}, {"member": "tetragonal MoSi₂(110)", "rev-vdW-DF2": 2.82, "r²SCAN+rVV10": 3.25, "optB88-vdW": 2.83, "RPBE": 4.17}, {"member": "tetragonal WSi₂(112)", "rev-vdW-DF2": 3.05, "r²SCAN+rVV10": 3.38, "optB88-vdW": 3.05, "RPBE": 4.28}, {"member": "γ-TiAl(110)", "rev-vdW-DF2": 3.53, "r²SCAN+rVV10": 4.0, "optB88-vdW": 3.47, "RPBE": 4.63}, {"member": "η₂-CuAl(001)", "rev-vdW-DF2": 4.37, "r²SCAN+rVV10": 4.83, "optB88-vdW": 4.25, "RPBE": 5.46}, {"member": "θ-CuAl₂(001)", "rev-vdW-DF2": 3.62, "r²SCAN+rVV10": 4.11, "optB88-vdW": 3.47, "RPBE": 4.66}, {"member": "θ-CuAl₂(101)", "rev-vdW-DF2": 4.31, "r²SCAN+rVV10": 4.71, "optB88-vdW": 4.23, "RPBE": 5.48}], "agreement": {"margin": 0.05, "all methods but RPBE": {"on_each_member's_sign": {"agree": 45, "disagree": 0}, "on_each_pair's_order": {"agree": 887, "disagree": 30, "too_close_to_tell": 73}}, "all methods": {"on_each_member's_sign": {"agree": 45, "disagree": 0}, "on_each_pair's_order": {"agree": 855, "disagree": 64, "too_close_to_tell": 71}}, "r²SCAN+rVV10 against rev-vdW-DF2": {"on_each_member's_sign": {"agree": 45, "disagree": 0}, "on_each_pair's_order": {"agree": 907, "disagree": 16, "too_close_to_tell": 67}, "mean_difference": 0.379, "mean_absolute_difference_as_percent_of_the_mean_size": 11.3, "mean_absolute_difference_in_changes_between_members_as_percent_of_their_mean_size": 20.0}, "optB88-vdW against rev-vdW-DF2": {"on_each_member's_sign": {"agree": 45, "disagree": 0}, "on_each_pair's_order": {"agree": 928, "disagree": 2, "too_close_to_tell": 60}, "mean_difference": 0.00822, "mean_absolute_difference_as_percent_of_the_mean_size": 1.8, "mean_absolute_difference_in_changes_between_members_as_percent_of_their_mean_size": 11.5}, "RPBE against rev-vdW-DF2": {"on_each_member's_sign": {"agree": 45, "disagree": 0}, "on_each_pair's_order": {"agree": 887, "disagree": 35, "too_close_to_tell": 68}, "mean_difference": 1.33, "mean_absolute_difference_as_percent_of_the_mean_size": 39.6, "mean_absolute_difference_in_changes_between_members_as_percent_of_their_mean_size": 22.0}}}]}